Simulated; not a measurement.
{"formula": "Pd6Al5", "space_group": "Immm", "property": "electric field gradients and quadrupole couplings", "method": {"name": "r²SCAN", "program": "our DFT code", "known_error": "In our tests on 74 crystals, 83 quadrupole couplings of various elements lay typically 10% from the measured ones, and within 25% four times in five, though small ones can be far off."}, "notes": ["The gradients are for atoms at rest. Vzz is the tensor's principal value of largest size. A coupling is the size of eQVzz/h, for the isotope's tabulated quadrupole moment Q (Stone, IAEA, INDC(NDS)-0833, 2021). A site's number counts its element's sites in the structure's order."], "caution": "Some of these results are doubtful; see the notes after them.", "values": {"sites": {"Pd1": {"Vzz_1e21_V_per_m2": -3.23, "asymmetry": 0.39, "isotope": "105Pd", "quadrupole_coupling_size_MHz": 51.6, "highest_NQR_line_MHz": 15.0}, "Pd2": {"Vzz_1e21_V_per_m2": 2.23, "asymmetry": 0.94, "isotope": "105Pd", "quadrupole_coupling_size_MHz": 35.6, "highest_NQR_line_MHz": 9.51}, "Al1": {"Vzz_1e21_V_per_m2": -0.68, "asymmetry": 0.46, "Vzz_axis": "along c", "isotope": "27Al", "quadrupole_coupling_size_MHz": 2.43, "highest_NQR_line_MHz": 0.701}, "Al2": {"Vzz_1e21_V_per_m2": 0.17, "asymmetry": 0.6, "Vzz_axis": "along b (towards a neighbouring Al)", "isotope": "27Al", "quadrupole_coupling_size_MHz": 0.599, "highest_NQR_line_MHz": 0.169}, "Al3": {"Vzz_1e21_V_per_m2": -0.36, "asymmetry": 0.61, "Vzz_axis": "along a", "isotope": "27Al", "quadrupole_coupling_size_MHz": 1.27, "highest_NQR_line_MHz": 0.357}}}, "structure": {"cell": {"a": 4.322, "b": 5.825, "c": 12.946}, "sites": [["Pd", "4g", 0, 0.2541, 0], ["Pd", "8l", 0, 0.2476, 0.3378], ["Al", "2b", 0, 0.5, 0.5], ["Al", "4i", 0, 0, 0.166], ["Al", "4j", 0.5, 0, 0.33]], "relaxed_in": "r²SCAN", "starting_structure": "a calculated one from the Alexandria database"}, "ground_state": {"method": "r²SCAN", "program": "our DFT code", "energy_above_hull_meV_per_atom": 75, "magnetic_order": "none"}, "notes_on_the_results": {"notes": ["At Al2, a coarser mesh of k-points changes the gradient by 9%.", "At Al3, a coarser mesh of k-points changes the gradient by 7%.", "By Löwdin's projections, Al1's p orbital along the axis of Vzz holds 0.74 electrons, and the two across it 0.71 each on average; Al2's p orbital along the axis of Vzz holds 0.76 electrons, and the two across it 0.78 each on average; Al3's p orbital along the axis of Vzz holds 0.78 electrons, and the two across it 0.75 each on average. These counts move charge from anions to cations, so they compare only between sites with like neighbours, and to about 0.03 electron. In our tests an imbalance of under 0.2 electron followed the gradient poorly.", "The gradient at Pd1 and Pd2 is what is left of large parts that cancel. In our repeats of gradients over 0.3 × 10²¹ V/m² that passed our other checks, our DFT code's and VASP's sizes differed by over a quarter at 3 of 36 sites of Pd and 12 of 55 of Pt.", "At Pd1 and Pd2, a coarser mesh of k-points may change the gradient by up to a quarter, or by 0.04 × 10²¹ V/m² where it is small.", "Where the asymmetry is near 1, Vzz's sign and axis say little."]}, "run_times": {"this_property": ["Our DFT code, r²SCAN single point with electric field gradients (11 atoms, 1,125 k-points): 11 s on 16 vCPUs (AMD EPYC).", "Our DFT code, r²SCAN single point with electric field gradients (11 atoms, 540 k-points): 12 s on 4 vCPUs (AMD EPYC).", "Our DFT code, r²SCAN single point (11 atoms, 540 k-points): 25 s on 4 vCPUs (AMD EPYC).", "Together these used 5.4 vCPU-minutes."]}}